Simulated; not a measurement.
{"formula": "SrCa2Te3", "space_group": "Immm", "property": "point defect", "of": {"defect": "Ca on Sr's site"}, "method": {"name": "r²SCAN+rVV10 supercell at one k-point, searched from several starting structures in PBEsol, corrected for its size, and set against HSE06's band edges", "program": "VASP 6.6.1, with our DFT code for the band edges and the permittivity, and pydefect 0.10.1 for the correction"}, "notes": ["Charges from +2 to −2 were calculated, in a supercell of 48 atoms whose images lie 11.2 Å apart. There, at one mean-value k-point, away from Γ, VASP relaxed 15 defect structures with PBEsol, and then, with r²SCAN+rVV10, the best at each charge that the defect held. A relaxation stops, often at its first step in the second functional, once it is predicted to gain under 4 meV more in the first or 8 meV in the second, and that gain is counted. One that runs out of steps may have up to 50 meV left. The size correction (after Kumagai and Oba) uses a static permittivity of 11.0 to 11.6 by axis.", "The remaining notes are on the crystal's structure and ground state.", "The gap in r²SCAN+rVV10 is typically 20 to 30% too narrow, by our tests.", "With spin–orbit coupling a gap in r²SCAN+rVV10 is usually too narrow, so it needn't be nearer the real one than the gap without."], "caution": "Some of these results are doubtful; see the notes after them.", "structure": {"cell": {"a": 4.561, "b": 6.472, "c": 13.688}, "sites": [["Sr", "2a", 0, 0, 0], ["Ca", "4i", 0, 0, 0.3345], ["Te", "2d", 0.5, 0, 0.5], ["Te", "4j", 0.5, 0, 0.1738]], "relaxed_in": "r²SCAN+rVV10", "starting_structure": "a calculated one from the Alexandria database"}, "values": {"host_band_gap_eV": 2.33, "stable_charges": [0], "transition_levels": [], "formation_energy_with_fermi_level_at_valence_band_top_eV": {"+2": 0.86, "+1": 0.3, "0": -0.06}, "formation_energy_with_fermi_level_in_mid_gap_eV": -0.06, "growth_for_these_energies": {"favours_the_defect": "most", "chemical_potentials_from_elements_at_0_K_eV": {"Ca": -3.85, "Sr": -4.08}, "in_equilibrium_with": ["the phases into which the crystal would decompose, in its place", "solid CaTe from the Materials Project", "solid SrTe from the Materials Project"]}}, "ground_state": {"method": "r²SCAN+rVV10", "program": "our DFT code", "energy_above_hull_meV_per_atom": 11, "magnetic_order": "none"}, "notes_on_the_results": {"notes": ["Aligned by the mean electrostatic potential, HSE06's valence-band top lies 0.24 eV below r²SCAN+rVV10's, and its conduction-band bottom 0.16 eV above r²SCAN+rVV10's, whose gap is 1.92 eV with the supercell's settings. These values leave out spin–orbit coupling, which narrows the ground state's gap by 0.27 eV. Unless it is said below, a deep level stays put while those edges move, so its depth changes by that edge's shift.", "The defect is neutral at every Fermi level, with no level in the gap. No positive state was found to be stable in the gap (though the crossing (+1/0) lies only 0.36 eV inside the valence band).", "At a charge of 0, it has 6 Te at 3.17 to 3.23 Å, where Sr had 6 Te at 3.24 to 3.30 Å.", "These energies put the crystal 11 meV per atom above its competing phases of other formulas, which is within the functional's error, so it is taken as level with them, which narrows the chemical potentials' range or fixes them.", "When neutral it costs about nothing, so it mixes freely with the host.", "At a charge of +2 and +1, where it isn't stable, the last carriers may be the band's own, which only so small a cell holds near the defect. An electron that might trap itself beside it wasn't sought. Only the nearest neighbours are listed, so longer bonds may be left out."], "on_the_method": {"known_error": "This sort of defect wasn't checked systematically, but donors' levels deeper than 0.1 eV were 0.4 eV from measured ones on average, and anion vacancies' 0.6 eV; formation energies were 0.5 eV off for Schottky and Frenkel pairs, nearly all in halides, and a like calculation of neutral oxygen vacancies was 0.8 eV off."}}, "run_times": {"this_property": ["Our DFT code, r²SCAN single point, 2 runs (6 atoms): 6 s (48 k-points) and 11 s (192 k-points) on 4 vCPUs (AMD EPYC).", "Our DFT code, r²SCAN single point with band energies, 3 runs (6 atoms, 48 k-points): from 11 s (bands at 18 k-points) to 15 s (bands at 38 k-points) on 4 vCPUs (AMD EPYC), summing to 39 s.", "Our DFT code, HSE06 single point with band energies (6 atoms, 48 k-points, bands at 2 k-points): 47 s on 16 vCPUs (Intel Xeon).", "Our DFT code, r²SCAN single point with band energies (6 atoms, 135 k-points, bands at 4 k-points): 7 s on 4 vCPUs (Intel Xeon).", "Our DFT code, r²SCAN DFPT Γ-point phonons, permittivity and Born charges with their ground state (6 atoms, 72 k-points, further k-points of its own for the field's response): 32 s on 16 vCPUs (Intel Xeon).", "pydefect, finite-size charge corrections, 17 runs: 2 to 3 s each on 4 vCPUs (AMD EPYC), summing to 42 s.", "Its runs, timed or not, include those on the perfect crystal, and any on an element, but not those behind its hull of competing phases."]}}